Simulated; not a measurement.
{"formula": "PdSe2", "space_group": "Pbca", "property": "the electronic and static permittivities, Born charges and optical vibrations at Γ", "method": {"name": "the dielectric response, starting from the crystal as relaxed in HSE06", "program": "our DFT code", "run_in": "HSE06", "by_quantity": ["birefringence: HSE06, of the electrons alone, at long wavelengths; in size", "refractive index: HSE06, of the electrons alone, at long wavelengths"], "in_general": "Perturbation theory gives the electronic permittivity and, except in most magnets, the Born charges. Where it can't take the ground state's functional, another stands in. Harmonic vibrations give the ions' part. Against measurements, r²SCAN's electronic permittivity was typically 5% off (HSE06's 2%), at worst 31% high or 66% low, and the top frequency 3%. Across 120 crystals, r²SCAN's static permittivity was typically 4% off below 20, and 21% above. Our DFT code gives the electrons' response and force constants. A repeat uses VASP. Our own scripts take slopes where runs give only forces or Berry phases, impose symmetry and sum rules, find the modes, and apply Gonze and Lee's formulas.", "caveats": ["Our DFT code calculated the response to a field and the vibrations at Γ by perturbation theory in HSE06, for the relaxed crystal. The force constants come from a coarser k-mesh than usual, and are corrected by the change that r²SCAN shows between the two. The field's k-mesh was a little too coarse. So the response is corrected by two thirds of the change that r²SCAN shows from that mesh to a converged one, since HSE06's electronic permittivity changed by about that share in our tests.", "Those differ slightly, which adds to the error of any difference between the runs, and can by itself fail a check."]}, "caution": "Some of these results are doubtful; see the notes after them.", "values": {"electronic_permittivity": 8.99, "static_permittivity": 9.6, "refractive_index": 2.999, "birefringence": 1.335, "lowest_optical_vibration_at_Γ_in_cm⁻¹": 10, "highest_vibration_at_Γ_without_the_longitudinal_shift_in_cm⁻¹": 285, "highest_vibration_at_Γ_with_the_longitudinal_shift_in_cm⁻¹": 285}, "structure": {"cell": {"a": 5.699, "b": 5.854, "c": 9.022}, "sites": [["Pd", "4a", 0, 0, 0], ["Se", "8c", 0.1097, 0.1182, 0.4189]], "relaxed_in": "HSE06", "starting_structure": "a measured one from the Crystallography Open Database"}, "notes_on_the_results": {"notes": ["Our DFT code calculated the response to a field and the vibrations at Γ by perturbation theory in HSE06, for the relaxed crystal. The force constants come from a coarser k-mesh than usual, and are corrected by the change that r²SCAN shows between the two. The field's k-mesh was a little too coarse. So the response is corrected by two thirds of the change that r²SCAN shows from that mesh to a converged one, since HSE06's electronic permittivity changed by about that share in our tests. Uncorrected, its mean is 8.83.", "Electronic permittivity ε∞, with the ions held: 11.11 along a, 11.59 along b and 4.28 along c, with a mean of 8.99. Well below the gap and above the vibrations, the mean gives a refractive index of 2.999, and the birefringence is 1.335. Light that passes straight through the layers has indices of 3.333 and 3.404, which differ by 0.071.", "Born charges in e, as means over directions: Pd −0.42 (principal values −0.81, −0.52 and +0.06), Se +0.21 (principal values −0.54, −0.01 and +1.18).", "Static permittivity, with the ions free and the cell held: 12.0 along a, 12.6 along b and 4.31 along c, with a mean of 9.64. For a field straight across the layers it is 4.31. Of the 0.65 that the ions add to the mean, 0.27 comes from the vibration at 124 cm⁻¹ (kinetic energy 64% Se and 36% Pd), 0.16 from that at 139 cm⁻¹ (56% Se and 44% Pd) and 0.12 from that at 102 cm⁻¹ (97% Se). The polar vibrations' mean frequency, weighted by what each adds and taken over inverse squares, is 126 cm⁻¹. That leaves out those under 102 cm⁻¹, which together add only 0.01.", "Optical vibrations at Γ, without the longitudinal shift, run from 10 to 285 cm⁻¹, and number 33. The lowest one's kinetic energy is 59% Se and 41% Pd, and the highest one's 100% Se. With the field that a long polar wave brings, the polar vibrations reach 266 cm⁻¹ at most, so the highest frequency is still the 285 of one that isn't polar.", "The lowest frequency is too near zero to tell whether the crystal would distort, since for such a vibration a real one under 20 cm⁻¹ can't be told from an imaginary one."], "on_the_method": {"caveats": ["The lowest frequency is too near zero to tell whether the crystal would distort, since for such a vibration a real one under 20 cm⁻¹ can't be told from an imaginary one."]}}, "run_times": {"this_calculation": ["Our DFT code, HSE06 DFPT Γ-point phonons with their ground state (12 atoms, 18 k-points): 4.4 min on 16 vCPUs (AMD EPYC).", "Our DFT code, r²SCAN DFPT Γ-point phonons with their ground state, 2 runs (12 atoms): 14 s (18 k-points) and 26 s (72 k-points) on 16 vCPUs (AMD EPYC).", "Our DFT code, HSE06 single point (12 atoms, 36 k-points): 20 s on 16 vCPUs (AMD EPYC).", "Our DFT code, HSE06 DFPT permittivity and Born charges with their ground state (12 atoms, 36 k-points): 17 min on 32 vCPUs (AMD EPYC).", "Our DFT code, r²SCAN DFPT permittivity and Born charges with their ground state (12 atoms, 36 k-points): 1.9 min on 16 vCPUs (AMD EPYC).", "Our DFT code, r²SCAN DFPT permittivity and Born charges with their ground state (12 atoms, 72 k-points, 72-point k-mesh for the density and further k-points of its own for the field's response): 41 s on 16 vCPUs (AMD EPYC).", "Together these used 11 vCPU-hours."]}}